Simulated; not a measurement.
{"material": "amorphous Sn₀.₆Sr₀.₄O₁.₆ on 4H-SiC", "family": "amorphous insulators on GaN and silicon carbide", "design": {"channel": "4H-SiC", "host": "Sn", "guest": "Sr", "share": 0.4, "nitrogen": 0}, "what": "one periodic stack of amorphous Sn₀.₆Sr₀.₄O₁.₆ and 4H-SiC(0001), with two interfaces", "formula": "Sn23Sr15C120H24O73Si120", "method": "Quenched from the melt with the learned potential PET-MAD, and partly relaxed in r²SCAN with the channel's inner planes held. The barriers use this stack's line-up, HSE06 edges for the channel, and dielectric-dependent PBE0 edges for the vibrating glass. The channel is two mirrored halves, whose backs are capped with hydrogen and face each other across a gap.", "check_against_measurements": {"summary": "Barriers for holes were compared with 18 photoemission values from three groups, mostly of simple oxides on GaN. A change of insulator within one group's values was 0.63 eV off, against 1.03 eV for predicting no change, but among the metal oxides alone it was hardly better than predicting no change. Barriers for electrons failed the same check (1.6 eV off, no better than no change), and oxynitrides, the interface's own dipole and the other properties are unchecked.", "properties": {"barrier for holes": {"bar": "missed, with an error in a change of 0.63 eV, where 0.5 was allowed and predicting no change gives 1.03", "least_change_taken_as_resolved": "0.65 eV"}}, "failed": {"barrier for electrons": "an error in a change of 1.63 eV, against a bar of 0.50 and 1.60 for predicting no change"}}, "known_limit": "Against 12 measured cases on GaN and SiC, ten of this method's conduction edges were within about 0.8 eV, as often high as low. MgO's was about 3 eV too low, and that of an oxide of Al and Ti 1.5 eV too high. So a change in the barrier for electrons between insulators was no better than predicting none.", "caveats": ["By our own rule, a cell is partly crystallised if its cations' strongest Bragg peak is over half a perfect crystal's. Glassy ones have 0.15 to 0.4 of it, and some lie between.", "The hybrid's gaps of these glasses can miss those of real films by about 2 eV either way. Silica's is 9.9 eV against a measured 8.9 (Afanas'ev and Stesmans, 2000), and MgO's barriers on GaN are 2.3 eV for holes and 0.1 for electrons, against a measured 1.2 and 2.8 (Supardan and colleagues, 2019)."], "quench_ps": 13.8, "partly_crystallised": false, "strongest_bragg_peak_of_the_cations": 0.239, "barriers_ev": {"electrons": -1.626, "holes": 2.646}, "r2scan_gap_at_one_k_point_ev": 0.915, "largest_force_left_ev_angstrom": 0.074, "structure_from_learned_potential": {"lattice_angstrom": [[9.228, 5.328, 0.0], [-9.228, 5.328, 0.0], [0.0, 0.0, 46.631]], "sites_fractional": [["Si", 0.9955, 0.5065, 0.5893], ["Si", 0.1624, 0.8372, 0.5866], ["Si", 0.0041, 0.0068, 0.5869], ["Si", 0.1681, 0.3356, 0.5909], ["Si", 0.33, 0.6693, 0.5891], ["Si", 0.3417, 0.1781, 0.5896], ["Si", 0.5029, 0.506, 0.5872], ["Si", 0.669, 0.8368, 0.5875], ["Si", 0.495, 0.9967, 0.5878], ["Si", 0.666, 0.3375, 0.5882], ["Si", 0.8284, 0.6699, 0.5845], ["Si", 0.8349, 0.1669, 0.5904], ["C", 0.1647, 0.6698, 0.5746], ["C", 0.3324, 0.0046, 0.5749], ["C", 0.1721, 0.1726, 0.5749], ["C", 0.3325, 0.5034, 0.5756], ["C", 0.4989, 0.8332, 0.5745], ["C", 0.5032, 0.3393, 0.5738], ["C", 0.6641, 0.6712, 0.5724], ["C", 0.8352, 0.0042, 0.5743], ["C", 0.6662, 0.1673, 0.5763], ["C", 0.8312, 0.5018, 0.5737], ["C", 0.9988, 0.8373, 0.5731], ["C", 0.9994, 0.3374, 0.5767], ["Si", 0.1663, 0.6667, 0.5341], ["Si", 0.3331, 0.0012, 0.5341], ["Si", 0.1682, 0.1683, 0.5343], ["Si", 0.3327, 0.5005, 0.5346], ["Si", 0.4995, 0.8328, 0.534], ["Si", 0.5003, 0.3342, 0.5338], ["Si", 0.6656, 0.6673, 0.533], ["Si", 0.8336, 0.0011, 0.5339], ["Si", 0.667, 0.1668, 0.5346], ["Si", 0.8329, 0.4996, 0.5336], ["Si", 0.0002, 0.8343, 0.5331], ["Si", 0.9999, 0.3339, 0.5351], ["C", 0.1667, 0.5, 0.5203], ["C", 0.3333, 0.8333, 0.5203], ["C", 0.1667, 1.0, 0.5203], ["C", 0.3333, 0.3333, 0.5203], ["C", 0.5, 0.6667, 0.5203], ["C", 0.5, 0.1667, 0.5203], ["C", 0.6667, 0.5, 0.5203], ["C", 0.8333, 0.8333, 0.5203], ["C", 0.6667, 1.0, 0.5203], ["C", 0.8333, 0.3333, 0.5203], ["C", 0.0, 0.6667, 0.5203], ["C", 0.0, 0.1667, 0.5203], ["Si", 0.1667, 0.5, 0.4797], ["Si", 0.3333, 0.8333, 0.4797], ["Si", 0.1667, 1.0, 0.4797], ["Si", 0.3333, 0.3333, 0.4797], ["Si", 0.5, 0.6667, 0.4797], ["Si", 0.5, 0.1667, 0.4797], ["Si", 0.6667, 0.5, 0.4797], ["Si", 0.8333, 0.8333, 0.4797], ["Si", 0.6667, 1.0, 0.4797], ["Si", 0.8333, 0.3333, 0.4797], ["Si", 0.0, 0.6667, 0.4797], ["Si", 0.0, 0.1667, 0.4797], ["C", 0.1667, 0.6667, 0.4662], ["C", 0.3333, 0.0, 0.4662], ["C", 0.1667, 0.1667, 0.4662], ["C", 0.3333, 0.5, 0.4662], ["C", 0.5, 0.8333, 0.4662], ["C", 0.5, 0.3333, 0.4662], ["C", 0.6667, 0.6667, 0.4662], ["C", 0.8333, 0.0, 0.4662], ["C", 0.6667, 0.1667, 0.4662], ["C", 0.8333, 0.5, 0.4662], ["C", 0.0, 0.8333, 0.4662], ["C", 0.0, 0.3333, 0.4662], ["Si", 0.1667, 0.6667, 0.4257], ["Si", 0.3333, 0.0, 0.4257], ["Si", 0.1667, 0.1667, 0.4257], ["Si", 0.3333, 0.5, 0.4257], ["Si", 0.5, 0.8333, 0.4257], ["Si", 0.5, 0.3333, 0.4257], ["Si", 0.6667, 0.6667, 0.4257], ["Si", 0.8333, 0.0, 0.4257], ["Si", 0.6667, 0.1667, 0.4257], ["Si", 0.8333, 0.5, 0.4257], ["Si", 0.0, 0.8333, 0.4257], ["Si", 0.0, 0.3333, 0.4257], ["C", 1.0, 0.5, 0.4123], ["C", 0.1667, 0.8333, 0.4123], ["C", 0.0, 0.0, 0.4123], ["C", 0.1667, 0.3333, 0.4123], ["C", 0.3333, 0.6667, 0.4123], ["C", 0.3333, 0.1667, 0.4123], ["C", 0.5, 0.5, 0.4123], ["C", 0.6667, 0.8333, 0.4123], ["C", 0.5, 1.0, 0.4123], ["C", 0.6667, 0.3333, 0.4123], ["C", 0.8333, 0.6667, 0.4123], ["C", 0.8333, 0.1667, 0.4123], ["Si", 1.0, 0.5, 0.3717], ["Si", 0.1667, 0.8333, 0.3717], ["Si", 0.0, 0.0, 0.3717], ["Si", 0.1667, 0.3333, 0.3717], ["Si", 0.3333, 0.6667, 0.3717], ["Si", 0.3333, 0.1667, 0.3717], ["Si", 0.5, 0.5, 0.3717], ["Si", 0.6667, 0.8333, 0.3717], ["Si", 0.5, 1.0, 0.3717], ["Si", 0.6667, 0.3333, 0.3717], ["Si", 0.8333, 0.6667, 0.3717], ["Si", 0.8333, 0.1667, 0.3717], ["C", 0.1667, 0.6667, 0.3582], ["C", 0.3333, 0.0, 0.3582], ["C", 0.1667, 0.1667, 0.3582], ["C", 0.3333, 0.5, 0.3582], ["C", 0.5, 0.8333, 0.3582], ["C", 0.5, 0.3333, 0.3582], ["C", 0.6667, 0.6667, 0.3582], ["C", 0.8333, 0.0, 0.3582], ["C", 0.6667, 0.1667, 0.3582], ["C", 0.8333, 0.5, 0.3582], ["C", 0.0, 0.8333, 0.3582], ["C", 0.0, 0.3333, 0.3582], ["H", 0.1667, 0.6667, 0.3352], ["H", 0.3333, 0.0, 0.3352], ["H", 0.1667, 0.1667, 0.3352], ["H", 0.3333, 0.5, 0.3352], ["H", 0.5, 0.8333, 0.3352], ["H", 0.5, 0.3333, 0.3352], ["H", 0.6667, 0.6667, 0.3352], ["H", 0.8333, 0.0, 0.3352], ["H", 0.6667, 0.1667, 0.3352], ["H", 0.8333, 0.5, 0.3352], ["H", 0.0, 0.8333, 0.3352], ["H", 0.0, 0.3333, 0.3352], ["Si", 0.0014, 0.5035, 0.0], ["Si", 0.1683, 0.8332, 0.9998], ["Si", 0.0002, 0.9991, 0.9999], ["Si", 0.1657, 0.3354, 0.0013], ["Si", 0.3294, 0.6675, 0.0003], ["Si", 0.339, 0.1728, 0.9995], ["Si", 0.5012, 0.5038, 0.0011], ["Si", 0.6677, 0.8358, 0.9995], ["Si", 0.5022, 0.0075, 0.9977], ["Si", 0.6684, 0.3379, 0.0003], ["Si", 0.8318, 0.6694, 1.0], ["Si", 0.8372, 0.1684, 0.9988], ["C", 0.1659, 0.667, 0.0147], ["C", 0.3364, 0.0049, 0.0128], ["C", 0.1681, 0.1678, 0.0126], ["C", 0.3324, 0.5013, 0.014], ["C", 0.5, 0.8376, 0.0119], ["C", 0.5017, 0.3368, 0.0143], ["C", 0.6663, 0.67, 0.0141], ["C", 0.8348, 0.0015, 0.0134], ["C", 0.6697, 0.1694, 0.0125], ["C", 0.8345, 0.5036, 0.0132], ["C", 0.0004, 0.8348, 0.0135], ["C", 0.0, 0.335, 0.0137], ["Si", 0.1664, 0.6666, 0.0542], ["Si", 0.3344, 0.0011, 0.0534], ["Si", 0.1669, 0.1664, 0.0537], ["Si", 0.3329, 0.5002, 0.0542], ["Si", 0.5, 0.8346, 0.0532], ["Si", 0.5003, 0.3336, 0.0542], ["Si", 0.6668, 0.6675, 0.0541], ["Si", 0.8335, 0.0001, 0.0537], ["Si", 0.6671, 0.1667, 0.0533], ["Si", 0.8337, 0.5008, 0.0537], ["Si", 0.9999, 0.8335, 0.0537], ["Si", 0.9998, 0.3335, 0.0539], ["C", 0.1667, 0.5, 0.0674], ["C", 0.3333, 0.8333, 0.0674], ["C", 0.1667, 1.0, 0.0674], ["C", 0.3333, 0.3333, 0.0674], ["C", 0.5, 0.6667, 0.0674], ["C", 0.5, 0.1667, 0.0674], ["C", 0.6667, 0.5, 0.0674], ["C", 0.8333, 0.8333, 0.0674], ["C", 0.6667, 1.0, 0.0674], ["C", 0.8333, 0.3333, 0.0674], ["C", 0.0, 0.6667, 0.0674], ["C", 0.0, 0.1667, 0.0674], ["Si", 0.1667, 0.5, 0.108], ["Si", 0.3333, 0.8333, 0.108], ["Si", 0.1667, 1.0, 0.108], ["Si", 0.3333, 0.3333, 0.108], ["Si", 0.5, 0.6667, 0.108], ["Si", 0.5, 0.1667, 0.108], ["Si", 0.6667, 0.5, 0.108], ["Si", 0.8333, 0.8333, 0.108], ["Si", 0.6667, 1.0, 0.108], ["Si", 0.8333, 0.3333, 0.108], ["Si", 0.0, 0.6667, 0.108], ["Si", 0.0, 0.1667, 0.108], ["C", 0.1667, 0.6667, 0.1215], ["C", 0.3333, 0.0, 0.1215], ["C", 0.1667, 0.1667, 0.1215], ["C", 0.3333, 0.5, 0.1215], ["C", 0.5, 0.8333, 0.1215], ["C", 0.5, 0.3333, 0.1215], ["C", 0.6667, 0.6667, 0.1215], ["C", 0.8333, 0.0, 0.1215], ["C", 0.6667, 0.1667, 0.1215], ["C", 0.8333, 0.5, 0.1215], ["C", 0.0, 0.8333, 0.1215], ["C", 0.0, 0.3333, 0.1215], ["Si", 0.1667, 0.6667, 0.162], ["Si", 0.3333, 0.0, 0.162], ["Si", 0.1667, 0.1667, 0.162], ["Si", 0.3333, 0.5, 0.162], ["Si", 0.5, 0.8333, 0.162], ["Si", 0.5, 0.3333, 0.162], ["Si", 0.6667, 0.6667, 0.162], ["Si", 0.8333, 0.0, 0.162], ["Si", 0.6667, 0.1667, 0.162], ["Si", 0.8333, 0.5, 0.162], ["Si", 0.0, 0.8333, 0.162], ["Si", 0.0, 0.3333, 0.162], ["C", 1.0, 0.5, 0.1754], ["C", 0.1667, 0.8333, 0.1754], ["C", 0.0, 0.0, 0.1754], ["C", 0.1667, 0.3333, 0.1754], ["C", 0.3333, 0.6667, 0.1754], ["C", 0.3333, 0.1667, 0.1754], ["C", 0.5, 0.5, 0.1754], ["C", 0.6667, 0.8333, 0.1754], ["C", 0.5, 1.0, 0.1754], ["C", 0.6667, 0.3333, 0.1754], ["C", 0.8333, 0.6667, 0.1754], ["C", 0.8333, 0.1667, 0.1754], ["Si", 1.0, 0.5, 0.216], ["Si", 0.1667, 0.8333, 0.216], ["Si", 0.0, 0.0, 0.216], ["Si", 0.1667, 0.3333, 0.216], ["Si", 0.3333, 0.6667, 0.216], ["Si", 0.3333, 0.1667, 0.216], ["Si", 0.5, 0.5, 0.216], ["Si", 0.6667, 0.8333, 0.216], ["Si", 0.5, 1.0, 0.216], ["Si", 0.6667, 0.3333, 0.216], ["Si", 0.8333, 0.6667, 0.216], ["Si", 0.8333, 0.1667, 0.216], ["C", 0.1667, 0.6667, 0.2295], ["C", 0.3333, 0.0, 0.2295], ["C", 0.1667, 0.1667, 0.2295], ["C", 0.3333, 0.5, 0.2295], ["C", 0.5, 0.8333, 0.2295], ["C", 0.5, 0.3333, 0.2295], ["C", 0.6667, 0.6667, 0.2295], ["C", 0.8333, 0.0, 0.2295], ["C", 0.6667, 0.1667, 0.2295], ["C", 0.8333, 0.5, 0.2295], ["C", 0.0, 0.8333, 0.2295], ["C", 0.0, 0.3333, 0.2295], ["H", 0.1667, 0.6667, 0.2525], ["H", 0.3333, 0.0, 0.2525], ["H", 0.1667, 0.1667, 0.2525], ["H", 0.3333, 0.5, 0.2525], ["H", 0.5, 0.8333, 0.2525], ["H", 0.5, 0.3333, 0.2525], ["H", 0.6667, 0.6667, 0.2525], ["H", 0.8333, 0.0, 0.2525], ["H", 0.6667, 0.1667, 0.2525], ["H", 0.8333, 0.5, 0.2525], ["H", 0.0, 0.8333, 0.2525], ["H", 0.0, 0.3333, 0.2525], ["O", 0.3497, 0.0187, 0.6707], ["O", 0.509, 0.0253, 0.962], ["Sn", 0.7671, 0.4405, 0.7097], ["Sr", 0.0053, 0.8481, 0.7147], ["Sn", 0.1784, 0.3353, 0.8014], ["O", 0.8065, 0.1045, 0.7493], ["Sr", 0.5456, 0.0307, 0.8439], ["O", 0.9958, 0.9971, 0.9638], ["Sr", 0.8058, 0.9542, 0.7925], ["Sn", 0.1528, 0.5485, 0.9368], ["Sn", 0.8666, 0.328, 0.8832], ["Sn", 0.8487, 0.974, 0.6483], ["O", 0.3136, 0.5201, 0.9184], ["O", 0.3727, 0.7718, 0.6822], ["O", 0.7158, 0.3001, 0.8527], ["O", 0.2458, 0.8704, 0.7295], ["O", 0.5454, 0.8524, 0.8058], ["Sn", 0.2019, 0.6879, 0.7097], ["O", 0.1581, 0.2689, 0.7609], ["O", 0.5807, 0.0584, 0.7196], ["O", 0.9994, 0.4982, 0.9653], ["O", 0.4997, 0.5085, 0.9664], ["O", 0.0663, 0.1199, 0.8145], ["O", 0.719, 0.5853, 0.8665], ["Sr", 0.97, 0.7284, 0.8541], ["O", 0.1691, 0.3309, 0.6253], ["O", 0.9648, 0.1264, 0.6821], ["O", 0.1953, 0.1963, 0.9191], ["O", 0.0117, 0.0151, 0.6218], ["O", 0.249, 0.5461, 0.8132], ["O", 0.4106, 0.1719, 0.8467], ["O", 0.6658, 0.3447, 0.9656], ["O", 0.7358, 0.3522, 0.9118], ["O", 0.664, 0.3385, 0.6238], ["Sn", 0.7107, 0.5307, 0.9077], ["O", 0.6684, 0.676, 0.7925], ["O", 0.1074, 0.7001, 0.6714], ["Sn", 0.4675, 0.6416, 0.8055], ["O", 0.0124, 0.3459, 0.9141], ["O", 0.4763, 0.9764, 0.6227], ["O", 0.8204, 0.6734, 0.9654], ["O", 0.2317, 0.1183, 0.7161], ["O", 0.4968, 0.3647, 0.9136], ["O", 0.518, 0.5168, 0.6221], ["Sn", 0.6552, 0.7511, 0.8691], ["O", 0.3216, 0.677, 0.6246], ["Sr", 0.4854, 0.819, 0.928], ["Sr", 0.059, 0.4022, 0.6595], ["O", 0.173, 0.825, 0.9663], ["O", 0.3192, 0.6599, 0.9657], ["Sr", 0.5058, 0.6752, 0.6595], ["O", 0.1985, 0.695, 0.9071], ["O", 0.3561, 0.1947, 0.9639], ["O", 0.6851, 0.9416, 0.6762], ["O", 0.5465, 0.8511, 0.8774], ["O", 0.7665, 0.3681, 0.7506], ["O", 0.8454, 0.301, 0.6954], ["Sn", 0.3044, 0.8378, 0.6481], ["O", 0.4014, 0.0796, 0.9066], ["O", 0.9185, 0.8415, 0.6676], ["Sr", 0.3696, 0.3911, 0.7282], ["O", 0.1469, 0.834, 0.6224], ["Sr", 0.6328, 0.1452, 0.6559], ["Sn", 0.7876, 0.0924, 0.7064], ["O", 0.9485, 0.8372, 0.7666], ["Sn", 0.8561, 0.3691, 0.8195], ["Sn", 0.3939, 0.074, 0.7125], ["Sr", 0.0086, 0.3773, 0.746], ["Sn", 0.0056, 0.0888, 0.857], ["Sn", 0.3482, 0.3786, 0.9395], ["O", 0.9836, 0.5233, 0.6243], ["O", 0.3703, 0.2033, 0.6242], ["Sn", 0.3062, 0.1771, 0.8804], ["O", 0.5617, 0.2822, 0.6924], ["O", 0.8767, 0.9951, 0.9129], ["Sn", 0.9417, 0.6786, 0.6474], ["O", 0.8509, 0.1673, 0.964], ["O", 0.7639, 0.5248, 0.6703], ["O", 0.6776, 0.8405, 0.6226], ["O", 0.4111, 0.4178, 0.6758], ["O", 0.2013, 0.2813, 0.8629], ["O", 0.9021, 0.7178, 0.9117], ["O", 0.7039, 0.5721, 0.7315], ["Sr", 0.2523, 0.5456, 0.868], ["O", 0.8383, 0.882, 0.847], ["O", 0.9825, 0.5964, 0.7231], ["Sr", 0.1946, 0.0617, 0.7709], ["Sn", 0.5443, 0.3891, 0.6508], ["Sr", 0.1542, 0.8939, 0.9225], ["Sn", 0.5293, 0.2019, 0.9382], ["Sr", 0.5672, 0.41, 0.8291], ["O", 0.993, 0.4913, 0.8555], ["Sn", 0.8181, 0.8207, 0.9389], ["O", 0.8338, 0.1516, 0.6261], ["O", 0.3995, 0.4264, 0.7939], ["O", 0.8687, 0.1654, 0.8614], ["Sr", 0.1981, 0.1503, 0.6613], ["O", 0.2129, 0.5107, 0.7147], ["O", 0.6726, 0.8404, 0.9644], ["Sn", 0.798, 0.6278, 0.77], ["O", 0.492, 0.5948, 0.8467], ["O", 0.1128, 0.9888, 0.8733], ["O", 0.8412, 0.5432, 0.8057], ["O", 0.6766, 0.1856, 0.8012], ["Sn", 0.638, 0.1592, 0.7595], ["O", 0.4466, 0.1504, 0.7552], ["O", 0.6418, 0.6879, 0.9125], ["Sn", 0.9991, 0.1692, 0.9369], ["O", 0.1633, 0.3334, 0.965], ["O", 0.8114, 0.6733, 0.6186], ["O", 0.9812, 0.3239, 0.7973]]}, "structure_after_r2scan": {"lattice_angstrom": [[9.228, 5.328, 0.0], [-9.228, 5.328, 0.0], [0.0, 0.0, 46.631]], "sites_fractional": [["Si", 0.9951, 0.5024, 0.5887], ["Si", 0.161, 0.8327, 0.5866], ["Si", 0.0024, 0.0019, 0.5867], ["Si", 0.1681, 0.3315, 0.5905], ["Si", 0.3293, 0.6651, 0.5884], ["Si", 0.3398, 0.1726, 0.5889], ["Si", 0.5017, 0.5018, 0.5865], ["Si", 0.667, 0.8321, 0.5869], ["Si", 0.4931, 0.992, 0.5876], ["Si", 0.6652, 0.3321, 0.5874], ["Si", 0.8271, 0.6654, 0.5846], ["Si", 0.8335, 0.1623, 0.5902], ["C", 0.164, 0.6664, 0.5745], ["C", 0.3309, 0.0003, 0.5748], ["C", 0.1703, 0.1681, 0.5748], ["C", 0.3318, 0.4995, 0.5753], ["C", 0.4981, 0.8299, 0.5743], ["C", 0.502, 0.3351, 0.5736], ["C", 0.6635, 0.6673, 0.5723], ["C", 0.834, 0.0002, 0.5743], ["C", 0.665, 0.1627, 0.5761], ["C", 0.8304, 0.4982, 0.5736], ["C", 0.9974, 0.8331, 0.5733], ["C", 0.9987, 0.3335, 0.5768], ["Si", 0.1661, 0.6662, 0.5339], ["Si", 0.3327, 0.0003, 0.534], ["Si", 0.1679, 0.1673, 0.5342], ["Si", 0.3327, 0.4998, 0.5343], ["Si", 0.4995, 0.8322, 0.5338], ["Si", 0.5002, 0.3335, 0.5335], ["Si", 0.6656, 0.6668, 0.5328], ["Si", 0.8335, 0.0004, 0.5338], ["Si", 0.6667, 0.1658, 0.5344], ["Si", 0.8327, 0.4991, 0.5334], ["Si", 0.9999, 0.8336, 0.5332], ["Si", 0.9997, 0.3332, 0.535], ["C", 0.1667, 0.5, 0.5203], ["C", 0.3333, 0.8333, 0.5203], ["C", 0.1667, 1.0, 0.5203], ["C", 0.3333, 0.3333, 0.5203], ["C", 0.5, 0.6667, 0.5203], ["C", 0.5, 0.1667, 0.5203], ["C", 0.6667, 0.5, 0.5203], ["C", 0.8333, 0.8333, 0.5203], ["C", 0.6667, 1.0, 0.5203], ["C", 0.8333, 0.3333, 0.5203], ["C", 0.0, 0.6667, 0.5203], ["C", 0.0, 0.1667, 0.5203], ["Si", 0.1667, 0.5, 0.4797], ["Si", 0.3333, 0.8333, 0.4797], ["Si", 0.1667, 1.0, 0.4797], ["Si", 0.3333, 0.3333, 0.4797], ["Si", 0.5, 0.6667, 0.4797], ["Si", 0.5, 0.1667, 0.4797], ["Si", 0.6667, 0.5, 0.4797], ["Si", 0.8333, 0.8333, 0.4797], ["Si", 0.6667, 1.0, 0.4797], ["Si", 0.8333, 0.3333, 0.4797], ["Si", 0.0, 0.6667, 0.4797], ["Si", 0.0, 0.1667, 0.4797], ["C", 0.1667, 0.6667, 0.4662], ["C", 0.3333, 0.0, 0.4662], ["C", 0.1667, 0.1667, 0.4662], ["C", 0.3333, 0.5, 0.4662], ["C", 0.5, 0.8333, 0.4662], ["C", 0.5, 0.3333, 0.4662], ["C", 0.6667, 0.6667, 0.4662], ["C", 0.8333, 0.0, 0.4662], ["C", 0.6667, 0.1667, 0.4662], ["C", 0.8333, 0.5, 0.4662], ["C", 0.0, 0.8333, 0.4662], ["C", 0.0, 0.3333, 0.4662], ["Si", 0.1667, 0.6667, 0.4257], ["Si", 0.3333, 0.0, 0.4257], ["Si", 0.1667, 0.1667, 0.4257], ["Si", 0.3333, 0.5, 0.4257], ["Si", 0.5, 0.8333, 0.4257], ["Si", 0.5, 0.3333, 0.4257], ["Si", 0.6667, 0.6667, 0.4257], ["Si", 0.8333, 0.0, 0.4257], ["Si", 0.6667, 0.1667, 0.4257], ["Si", 0.8333, 0.5, 0.4257], ["Si", 0.0, 0.8333, 0.4257], ["Si", 0.0, 0.3333, 0.4257], ["C", 1.0, 0.5, 0.4123], ["C", 0.1667, 0.8333, 0.4123], ["C", 0.0, 0.0, 0.4123], ["C", 0.1667, 0.3333, 0.4123], ["C", 0.3333, 0.6667, 0.4123], ["C", 0.3333, 0.1667, 0.4123], ["C", 0.5, 0.5, 0.4123], ["C", 0.6667, 0.8333, 0.4123], ["C", 0.5, 1.0, 0.4123], ["C", 0.6667, 0.3333, 0.4123], ["C", 0.8333, 0.6667, 0.4123], ["C", 0.8333, 0.1667, 0.4123], ["Si", 1.0, 0.5, 0.3717], ["Si", 0.1667, 0.8333, 0.3717], ["Si", 0.0, 0.0, 0.3717], ["Si", 0.1667, 0.3333, 0.3717], ["Si", 0.3333, 0.6667, 0.3717], ["Si", 0.3333, 0.1667, 0.3717], ["Si", 0.5, 0.5, 0.3717], ["Si", 0.6667, 0.8333, 0.3717], ["Si", 0.5, 1.0, 0.3717], ["Si", 0.6667, 0.3333, 0.3717], ["Si", 0.8333, 0.6667, 0.3717], ["Si", 0.8333, 0.1667, 0.3717], ["C", 0.1667, 0.6667, 0.3582], ["C", 0.3333, 0.0, 0.3582], ["C", 0.1667, 0.1667, 0.3582], ["C", 0.3333, 0.5, 0.3582], ["C", 0.5, 0.8333, 0.3582], ["C", 0.5, 0.3333, 0.3582], ["C", 0.6667, 0.6667, 0.3582], ["C", 0.8333, 0.0, 0.3582], ["C", 0.6667, 0.1667, 0.3582], ["C", 0.8333, 0.5, 0.3582], ["C", 0.0, 0.8333, 0.3582], ["C", 0.0, 0.3333, 0.3582], ["H", 0.1667, 0.6667, 0.3352], ["H", 0.3333, 0.0, 0.3352], ["H", 0.1667, 0.1667, 0.3352], ["H", 0.3333, 0.5, 0.3352], ["H", 0.5, 0.8333, 0.3352], ["H", 0.5, 0.3333, 0.3352], ["H", 0.6667, 0.6667, 0.3352], ["H", 0.8333, 0.0, 0.3352], ["H", 0.6667, 0.1667, 0.3352], ["H", 0.8333, 0.5, 0.3352], ["H", 0.0, 0.8333, 0.3352], ["H", 0.0, 0.3333, 0.3352], ["Si", 0.0013, 0.501, 0.9997], ["Si", 0.1682, 0.8312, 0.0002], ["Si", 0.0, 0.9964, 0.0003], ["Si", 0.1655, 0.3329, 0.0014], ["Si", 0.3289, 0.6647, 0.0003], ["Si", 0.3384, 0.1696, 0.0001], ["Si", 0.5013, 0.5015, 0.001], ["Si", 0.6683, 0.8336, 0.9997], ["Si", 0.5018, 0.0034, 0.9981], ["Si", 0.6684, 0.3358, 0.0], ["Si", 0.8319, 0.666, 0.0002], ["Si", 0.8371, 0.1659, 0.9985], ["C", 0.1658, 0.6649, 0.0145], ["C", 0.3362, 0.0023, 0.0129], ["C", 0.1678, 0.1657, 0.0125], ["C", 0.3325, 0.4992, 0.0137], ["C", 0.4999, 0.8344, 0.0116], ["C", 0.502, 0.3349, 0.0141], ["C", 0.6667, 0.6677, 0.0139], ["C", 0.8348, 0.9997, 0.0133], ["C", 0.6697, 0.1675, 0.0121], ["C", 0.8345, 0.5007, 0.013], ["C", 0.0002, 0.8322, 0.0135], ["C", 0.9999, 0.3329, 0.0133], ["Si", 0.1662, 0.666, 0.0542], ["Si", 0.3344, 0.0006, 0.0536], ["Si", 0.1668, 0.1661, 0.0539], ["Si", 0.3328, 0.4998, 0.0542], ["Si", 0.4998, 0.8339, 0.0533], ["Si", 0.5004, 0.3334, 0.0542], ["Si", 0.6667, 0.667, 0.0541], ["Si", 0.8334, 0.9998, 0.0538], ["Si", 0.6672, 0.1665, 0.0533], ["Si", 0.8336, 0.5002, 0.0538], ["Si", 0.9997, 0.8329, 0.0539], ["Si", 0.9997, 0.3333, 0.0539], ["C", 0.1667, 0.5, 0.0674], ["C", 0.3333, 0.8333, 0.0674], ["C", 0.1667, 1.0, 0.0674], ["C", 0.3333, 0.3333, 0.0674], ["C", 0.5, 0.6667, 0.0674], ["C", 0.5, 0.1667, 0.0674], ["C", 0.6667, 0.5, 0.0674], ["C", 0.8333, 0.8333, 0.0674], ["C", 0.6667, 1.0, 0.0674], ["C", 0.8333, 0.3333, 0.0674], ["C", 0.0, 0.6667, 0.0674], ["C", 0.0, 0.1667, 0.0674], ["Si", 0.1667, 0.5, 0.108], ["Si", 0.3333, 0.8333, 0.108], ["Si", 0.1667, 1.0, 0.108], ["Si", 0.3333, 0.3333, 0.108], ["Si", 0.5, 0.6667, 0.108], ["Si", 0.5, 0.1667, 0.108], ["Si", 0.6667, 0.5, 0.108], ["Si", 0.8333, 0.8333, 0.108], ["Si", 0.6667, 1.0, 0.108], ["Si", 0.8333, 0.3333, 0.108], ["Si", 0.0, 0.6667, 0.108], ["Si", 0.0, 0.1667, 0.108], ["C", 0.1667, 0.6667, 0.1215], ["C", 0.3333, 0.0, 0.1215], ["C", 0.1667, 0.1667, 0.1215], ["C", 0.3333, 0.5, 0.1215], ["C", 0.5, 0.8333, 0.1215], ["C", 0.5, 0.3333, 0.1215], ["C", 0.6667, 0.6667, 0.1215], ["C", 0.8333, 0.0, 0.1215], ["C", 0.6667, 0.1667, 0.1215], ["C", 0.8333, 0.5, 0.1215], ["C", 0.0, 0.8333, 0.1215], ["C", 0.0, 0.3333, 0.1215], ["Si", 0.1667, 0.6667, 0.162], ["Si", 0.3333, 0.0, 0.162], ["Si", 0.1667, 0.1667, 0.162], ["Si", 0.3333, 0.5, 0.162], ["Si", 0.5, 0.8333, 0.162], ["Si", 0.5, 0.3333, 0.162], ["Si", 0.6667, 0.6667, 0.162], ["Si", 0.8333, 0.0, 0.162], ["Si", 0.6667, 0.1667, 0.162], ["Si", 0.8333, 0.5, 0.162], ["Si", 0.0, 0.8333, 0.162], ["Si", 0.0, 0.3333, 0.162], ["C", 1.0, 0.5, 0.1754], ["C", 0.1667, 0.8333, 0.1754], ["C", 0.0, 0.0, 0.1754], ["C", 0.1667, 0.3333, 0.1754], ["C", 0.3333, 0.6667, 0.1754], ["C", 0.3333, 0.1667, 0.1754], ["C", 0.5, 0.5, 0.1754], ["C", 0.6667, 0.8333, 0.1754], ["C", 0.5, 1.0, 0.1754], ["C", 0.6667, 0.3333, 0.1754], ["C", 0.8333, 0.6667, 0.1754], ["C", 0.8333, 0.1667, 0.1754], ["Si", 1.0, 0.5, 0.216], ["Si", 0.1667, 0.8333, 0.216], ["Si", 0.0, 0.0, 0.216], ["Si", 0.1667, 0.3333, 0.216], ["Si", 0.3333, 0.6667, 0.216], ["Si", 0.3333, 0.1667, 0.216], ["Si", 0.5, 0.5, 0.216], ["Si", 0.6667, 0.8333, 0.216], ["Si", 0.5, 1.0, 0.216], ["Si", 0.6667, 0.3333, 0.216], ["Si", 0.8333, 0.6667, 0.216], ["Si", 0.8333, 0.1667, 0.216], ["C", 0.1667, 0.6667, 0.2295], ["C", 0.3333, 0.0, 0.2295], ["C", 0.1667, 0.1667, 0.2295], ["C", 0.3333, 0.5, 0.2295], ["C", 0.5, 0.8333, 0.2295], ["C", 0.5, 0.3333, 0.2295], ["C", 0.6667, 0.6667, 0.2295], ["C", 0.8333, 0.0, 0.2295], ["C", 0.6667, 0.1667, 0.2295], ["C", 0.8333, 0.5, 0.2295], ["C", 0.0, 0.8333, 0.2295], ["C", 0.0, 0.3333, 0.2295], ["H", 0.1667, 0.6667, 0.2525], ["H", 0.3333, 0.0, 0.2525], ["H", 0.1667, 0.1667, 0.2525], ["H", 0.3333, 0.5, 0.2525], ["H", 0.5, 0.8333, 0.2525], ["H", 0.5, 0.3333, 0.2525], ["H", 0.6667, 0.6667, 0.2525], ["H", 0.8333, 0.0, 0.2525], ["H", 0.6667, 0.1667, 0.2525], ["H", 0.8333, 0.5, 0.2525], ["H", 0.0, 0.8333, 0.2525], ["H", 0.0, 0.3333, 0.2525], ["O", 0.3506, 0.0042, 0.671], ["O", 0.5082, 0.016, 0.962], ["Sn", 0.7598, 0.4137, 0.7102], ["Sr", 0.0, 0.8198, 0.7147], ["Sn", 0.1779, 0.3111, 0.8023], ["O", 0.8073, 0.0764, 0.7484], ["Sr", 0.5409, 0.0044, 0.8439], ["O", 0.9962, 0.9918, 0.9639], ["Sr", 0.8011, 0.9292, 0.7931], ["Sn", 0.1526, 0.5336, 0.9373], ["Sn", 0.8622, 0.3071, 0.8831], ["Sn", 0.8437, 0.9558, 0.6479], ["O", 0.3141, 0.5073, 0.9186], ["O", 0.3658, 0.7538, 0.6815], ["O", 0.7113, 0.2717, 0.852], ["O", 0.2407, 0.8418, 0.7293], ["O", 0.5404, 0.8236, 0.806], ["Sn", 0.1954, 0.6619, 0.7086], ["O", 0.1636, 0.2496, 0.7616], ["O", 0.5752, 0.026, 0.7205], ["O", 0.9986, 0.4946, 0.9647], ["O", 0.4998, 0.5048, 0.9661], ["O", 0.0577, 0.0956, 0.8149], ["O", 0.7154, 0.5628, 0.8694], ["Sr", 0.9673, 0.7018, 0.8578], ["O", 0.1718, 0.3247, 0.6249], ["O", 0.9586, 0.1073, 0.6813], ["O", 0.1962, 0.1865, 0.9187], ["O", 0.0092, 0.0076, 0.6219], ["O", 0.2497, 0.5225, 0.8136], ["O", 0.405, 0.1472, 0.8476], ["O", 0.6655, 0.3414, 0.9648], ["O", 0.734, 0.3354, 0.9111], ["O", 0.6621, 0.3266, 0.6233], ["Sn", 0.7121, 0.517, 0.9114], ["O", 0.6639, 0.6511, 0.7924], ["O", 0.1028, 0.6907, 0.6717], ["Sn", 0.466, 0.614, 0.8069], ["O", 0.0121, 0.3313, 0.9133], ["O", 0.4719, 0.9682, 0.6225], ["O", 0.8214, 0.6654, 0.9652], ["O", 0.2282, 0.0917, 0.717], ["O", 0.4992, 0.3542, 0.915], ["O", 0.515, 0.5086, 0.6215], ["Sn", 0.6528, 0.7286, 0.8708], ["O", 0.3208, 0.6692, 0.624], ["Sr", 0.4889, 0.8064, 0.9291], ["Sr", 0.0396, 0.3731, 0.6571], ["O", 0.1738, 0.8243, 0.9666], ["O", 0.3177, 0.6546, 0.9653], ["Sr", 0.4969, 0.6574, 0.6589], ["O", 0.1866, 0.6712, 0.906], ["O", 0.3551, 0.1888, 0.9641], ["O", 0.679, 0.9208, 0.6757], ["O", 0.5461, 0.8317, 0.8778], ["O", 0.7628, 0.3385, 0.751], ["O", 0.8352, 0.2735, 0.6953], ["Sn", 0.3002, 0.8244, 0.6476], ["O", 0.4006, 0.0678, 0.9073], ["O", 0.9145, 0.8248, 0.6677], ["Sr", 0.3739, 0.3642, 0.7273], ["O", 0.1444, 0.8264, 0.6225], ["Sr", 0.6288, 0.1321, 0.6558], ["Sn", 0.7808, 0.0665, 0.7061], ["O", 0.9451, 0.8071, 0.7672], ["Sn", 0.8531, 0.3391, 0.8193], ["Sn", 0.3907, 0.047, 0.7134], ["Sr", 0.0082, 0.3486, 0.7449], ["Sn", 0.0004, 0.0644, 0.8577], ["Sn", 0.3485, 0.367, 0.9404], ["O", 0.9819, 0.5153, 0.624], ["O", 0.3678, 0.1944, 0.6239], ["Sn", 0.3018, 0.1575, 0.8811], ["O", 0.5541, 0.2579, 0.6962], ["O", 0.8803, 0.9856, 0.9126], ["Sn", 0.9352, 0.6606, 0.6474], ["O", 0.8507, 0.1623, 0.9635], ["O", 0.759, 0.5015, 0.6705], ["O", 0.6725, 0.8307, 0.6223], ["O", 0.4114, 0.3981, 0.6753], ["O", 0.1975, 0.2583, 0.862], ["O", 0.9027, 0.7058, 0.9122], ["O", 0.6999, 0.5455, 0.7326], ["Sr", 0.2466, 0.5204, 0.8689], ["O", 0.8346, 0.8578, 0.848], ["O", 0.9774, 0.5662, 0.7224], ["Sr", 0.1913, 0.0366, 0.7714], ["Sn", 0.5383, 0.3752, 0.6482], ["Sr", 0.1555, 0.8739, 0.9223], ["Sn", 0.5248, 0.1891, 0.9395], ["Sr", 0.5674, 0.3876, 0.8318], ["O", 0.9882, 0.4664, 0.8549], ["Sn", 0.821, 0.8145, 0.9397], ["O", 0.8323, 0.1452, 0.6261], ["O", 0.3988, 0.3981, 0.7966], ["O", 0.8686, 0.147, 0.861], ["Sr", 0.1946, 0.1299, 0.6613], ["O", 0.2131, 0.489, 0.7138], ["O", 0.6755, 0.8366, 0.9643], ["Sn", 0.7932, 0.5998, 0.771], ["O", 0.4909, 0.5727, 0.8481], ["O", 0.1116, 0.9683, 0.8734], ["O", 0.8279, 0.5079, 0.8058], ["O", 0.6831, 0.1477, 0.801], ["Sn", 0.6361, 0.13, 0.7597], ["O", 0.4422, 0.1156, 0.7569], ["O", 0.6439, 0.6761, 0.9142], ["Sn", 0.9994, 0.1592, 0.9376], ["O", 0.1627, 0.3283, 0.9645], ["O", 0.808, 0.6636, 0.6189], ["O", 0.9864, 0.3103, 0.7964]]}, "definitions": "The barrier for holes is the channel's valence edge less the insulator's, and that for electrons is the insulator's conduction edge less the channel's. By our own rule, the glass's valence edge passes over one filled level for every 20 anions, which in oxides usually puts it 0.2 to 0.7 eV under the highest, and with nitrogen can put it further. Its conduction edge passes over up to as many empty levels that are spread over fewer than ten atoms.", "run_times": ["r²SCAN and HSE06 on the channel's crystal (8 atoms): 8 s on 16 vCPUs (Intel Xeon).", "melt, quench and vibrations of the glass with PET-MAD, 6 runs (104 atoms): 1,438 to 1,972 s each on 4 vCPUs (AMD EPYC).", "r²SCAN relaxation of the glass in the DFT code, 6 runs (104 atoms): 246 to 661 s each on 16 vCPUs (Intel Xeon).", "levels of the glass in the DFT code, once with HSE06 and twice with dielectric-dependent PBE0, 6 runs (104 atoms): 489 to 994 s each on 16 vCPUs (Intel Xeon).", "melt and quench of the insulator on the channel with PET-MAD, 10 runs (279 atoms): 1,018 to 1,504 s each on 16 vCPUs (AMD EPYC).", "r²SCAN relaxation of the stack in the DFT code, 10 runs (375 atoms): 306 to 969 s each on 16 vCPUs (Intel Xeon)."]}